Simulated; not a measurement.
{"step": "CH3N(CH3)CH2C(CH2)O* → CH3N(CH3)CHC(CH2)O* + H*", "face": "Cu(111)", "about": "Part of a network of reactions for the thermal atomic layer deposition of Cu on itself. The slab was cut from the crystal at rev-vdW-DF2's lattice (a = 3.608 Å), and is 6.2 Å thick, with its lowest 50% of atoms held. In rev-vdW-DF2's tests of this slab with Cl, CO and an adatom, a finer k-mesh than the energies' moved an energy of adsorption by up to 0.02 eV (1.4%), a wider cell (where the site was the same) by 0.03 eV (2.2%), and more held layers by 0.04 eV (3.0%), where the percentages are of those energies' mean size.", "method": "Plane-wave PAW DFT in our DFT code. rev-vdW-DF2 made the structures and vibrations, from starts that learned potentials proposed, and r²SCAN+rVV10, optB88-vdW and RPBE are single points on those structures. optB88-vdW is close kin to rev-vdW-DF2, so their agreement shows little, and RPBE has no dispersion, so it binds large fragments too weakly. A star marks what is adsorbed. Each fragment is alone in its cell on a clean face, where a film that grows is crowded and rough. Energies are electronic, with no zero-point energy unless they say so. The slab is Cu64, with its lowest 32 atoms held, in a cell of 0.90 nm² by 25 Å, with a dipole correction. Its k-mesh is 2×2 shifted for structures and 4×4 shifted for energies, which are extrapolated from a Gaussian smearing of 0.2 eV. Each energy had a search for lower electronic states. rev-vdW-DF2's also tested for a magnet, and the other methods have spin only where it found one. Wavenumbers are with the slab held still, so by the reduced mass the stretch of a bond to one of its atoms is too low, by up to about half where that atom is much the lighter. Reactants and products are each at their lowest found, and apart, from runs that aren't among those timed here. Atoms count as bonded within 1.22 times the sum of their covalent radii plus 0.1 Å, and hollows of different stacking aren't told apart.", "search": "The learned potential PET-MAD began 18 scans and 40 guesses with the bonds half made, and refined the lowest, which it also tried at 24 other places. Another learned potential climbed from 32 copies of the lowest tops. DFT tried 4 of the lowest paths, and a lower one may exist. Moves between sites and conformers are taken to be faster than the step. One calculator jumped between all these structures, which is the likely cause of any warning on its trajectory's energy.", "known_errors": ["Against 15 barriers of small molecules on Ru, Rh, Ir and NiAl, derived from measurements (three are those of functionals that match molecular beams, one of them RPBE), the mean absolute error was 0.41 eV (46% of the mean size) in rev-vdW-DF2, 0.50 (55%) in r²SCAN+rVV10, 0.35 (39%) in optB88-vdW and 0.16 (18%) in RPBE. On average rev-vdW-DF2 put the 7 from the gas 0.56 eV (77%) too low, the 5 splittings on the surface 0.29 eV (31%) too low and the 3 recombinations 0.28 eV (22%) too high. In rev-vdW-DF2, 29 differences between them of over 0.2 eV (0.87 on average) were 58% off, and 86% had the right sign. So rev-vdW-DF2 missed our pass mark (0.2 eV and 25%, with differences under 50% off and 85% right in sign). RPBE met it. Trends between faces are barely tested. No measured case had a halogen, a precursor or a large ligand, or was on Mo or a silicide.", "A random 162 steps were searched again on PET-MAD alone, about three times as hard and from another seed. In rev-vdW-DF2 its top was over 0.1 eV lower (about 14% of a typical barrier) in 24, and that much higher in 11. Only 10 of the lower ones were converged saddles that lead to the products, and those were at most 0.5 eV lower.", "As a test of the program alone, VASP made r²SCAN+rVV10 single points on the same structures for 1099 steps of smaller fragments without spin. Its barriers differed from our DFT code's by a mean 0.004 eV (0.6% of their mean size), and by at most 0.03."], "outcome": "The top is a saddle that was converged on DFT's forces, with a negative curvature along its mode. DFT relaxations from its two sides gave the structures before and after it. Those could stop at 0.05 eV/Å, so either may be a shelf and no true minimum.", "top_above_the_reactants_eV": {"rev-vdW-DF2": 0.9, "r²SCAN+rVV10": 1.07, "optB88-vdW": 0.92, "RPBE": 0.67, "range": "0.40 eV, 45% of their mean size (0.17 eV without RPBE)"}, "reaction_energy_eV": {"rev-vdW-DF2": 0.41, "r²SCAN+rVV10": 0.46, "optB88-vdW": 0.45, "RPBE": 0.28, "range": "0.18 eV, 45% of their mean size (0.05 eV without RPBE)", "signs": "agree"}, "rates": {"about": "By transition-state theory, at kT/h over the highest in free energy of the top and the two sides, with no tunnelling, diffusion or count of equivalent paths. Where two fragments meet, a constant is per site, and is to be multiplied by both coverages. The adsorbate's atoms vibrate harmonically on a rigid slab, with imaginary modes and those under 50 cm⁻¹ raised to that, which understates the entropy of what is loosely bound.", "°C": [200, 300, 400], "forward": {"rev-vdW-DF2_zero_point_change_to_the_top_eV": -0.22, "rev-vdW-DF2_prefactor_over_the_top_at_300_°C_per_s": "8.8e+13", "log10_rate_constant_per_s": {"rev-vdW-DF2": [6.5, 7.9, 8.9], "r²SCAN+rVV10": [4.7, 6.4, 7.6], "optB88-vdW": [6.3, 7.7, 8.8], "RPBE": [9.0, 10.0, 10.7], "range": [4.3, 3.6, 3.1], "range_without_RPBE": [1.8, 1.5, 1.3]}}, "backward": {"rev-vdW-DF2_zero_point_change_to_the_top_eV": -0.04, "rev-vdW-DF2_prefactor_over_the_top_at_300_°C_per_s": "2.8e+13", "log10_rate_constant_per_s": {"rev-vdW-DF2": [8.5, 9.4, 10.1], "r²SCAN+rVV10": [7.2, 8.4, 9.2], "optB88-vdW": [8.7, 9.6, 10.2], "RPBE": [9.6, 10.4, 10.9], "range": [2.4, 2.0, 1.7], "range_without_RPBE": [1.5, 1.2, 1.0]}}}, "in_rev-vdW-DF2": {"apart": {"CH3N(CH3)CH2C(CH2)O*": "C to 1 Cu (×2); O to 1 Cu; N to 1 Cu", "CH3N(CH3)CHC(CH2)O*": "C to 1 Cu (×2); O to 1 Cu", "H*": "H to 3 Cu"}, "along_the_path": {"before": {"eV_against_the_top_on_the_structures_mesh": -0.43, "parting_C6–H7_Å": 1.15, "bonded": "C to 1 Cu; O to 1 Cu"}, "top": {"eV_against_the_top_on_the_structures_mesh": 0.0, "parting_C6–H7_Å": 1.73, "bonded": "C to 1 Cu; O to 1 Cu; H to 2 Cu"}, "after": {"eV_against_the_top_on_the_structures_mesh": -0.29, "parting_C6–H7_Å": 2.66, "bonded": "C to 1 Cu; O to 1 Cu; H to 3 Cu"}}, "at_the_top": {"bonds_to_the_slab_Å": {"C1–Cu(s)": [2.16], "O5–Cu(s)": [2.06], "H7–Cu(s)": [1.72, 1.79]}, "own_bonds_Å": {"C1–C4": 1.42, "C4–O5": 1.29, "C4–C6": 1.49, "C6–N9": 1.35, "N9–C10": 1.46, "N9–C14": 1.46}, "bader_charge_e": -0.41, "bader_charges_e": {"C1": -0.18, "C4": 0.75, "O5": -1.14, "C6": 0.44, "N9": -1.07, "C10": 0.33, "C14": 0.31}, "work_function_eV": {"clean": 5.02, "with_it": 3.73}, "d_band_centre_of_the_bonded_atoms_when_clean_eV": -2.44, "largest_move_of_a_slab_atom_Å": 0.16, "wavenumbers_cm-1": "639i 39 45 81 92 99 159 170 189 207 258 275 332 371 376 464 611 644 715 731 807 826 865 925 991 1031 1066 1111 1117 1126 1176 1229 1347 1358 1387 1390 1409 1419 1427 1434 1449 1498 2779 2826 2990 2992 3008 3046 3064 3081 3097", "structure_Å": "C1 0.00 0.00 2.22; H2 1.00 -0.09 2.65; H3 -0.44 1.00 2.29; C4 -0.91 -1.08 2.36; O5 -2.17 -0.99 2.10; C6 -0.31 -2.38 2.75; H7 -0.02 -3.00 1.16; H8 0.77 -2.35 2.93; N9 -0.93 -3.37 3.42; C10 -0.15 -4.57 3.68; H11 0.89 -4.31 3.90; H12 -0.16 -5.23 2.78; H13 -0.58 -5.13 4.52; C14 -2.37 -3.61 3.33; H15 -2.91 -2.66 3.27; H16 -2.68 -4.20 4.20; H17 -2.59 -4.20 2.41; Cu(s) 0.13 -0.45 0.11; Cu(s) -2.54 -0.54 0.12; Cu(s) -1.21 -2.81 -0.07; Cu(s) 1.33 -2.76 0.01"}}, "run_times": ["a search for a fragment's poses with the learned potential PET-MAD (81 atoms): 774 s on 16 vCPUs (Intel Xeon).", "a search for a step's saddles with the learned potential PET-MAD (81 atoms): 1,091 s on 16 vCPUs (Intel Xeon).", "rev-vdW-DF2 search for a saddle and its ends in our DFT code, with the learned potential PET-MAD choosing the steps, 2 runs (81 atoms): 803 to 991 s each on 16 vCPUs (AMD EPYC, Intel Xeon).", "rev-vdW-DF2 relaxation of a slab in our DFT code (64 atoms): 33 s on 16 vCPUs (AMD EPYC).", "rev-vdW-DF2 single point on a slab in our DFT code, with a search for lower electronic states, 3 runs (64 to 81 atoms): 22 to 1,520 s each on 16 vCPUs (AMD EPYC, Intel Xeon).", "r²SCAN+rVV10 single point on a slab in our DFT code, with a search for lower electronic states, 2 runs (64 to 81 atoms): 210 to 230 s each on 16 vCPUs (AMD EPYC).", "optB88-vdW single point on a slab in our DFT code, with a search for lower electronic states, 2 runs (64 to 81 atoms): 73 to 91 s each on 16 vCPUs (Intel Xeon).", "RPBE single point on a slab in our DFT code, with a search for lower electronic states, 2 runs (64 to 81 atoms): 50 to 80 s each on 16 vCPUs (AMD EPYC).", "searches for saddles and their ends with a learned potential, and not DFT (81 atoms): 21 s on one shared H100.", "rev-vdW-DF2 force constants of an adsorbate by finite differences in our DFT code, 3 runs (81 atoms): 417 to 749 s each on 16 vCPUs (AMD EPYC, Intel Xeon)."]}